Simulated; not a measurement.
{"formula": "RbCl", "space_group": "Fm-3m", "property": "sound speeds, the Debye temperature, and rough estimates of the thermal conductivity", "method": {"name": "Christoffel's equation for sound, starting from the crystal as relaxed in r²SCAN", "program": "VASP 6.6.1", "run_in": "r²SCAN", "by_quantity": ["Debye temperature, longitudinal speed of sound, transverse speed of sound: r²SCAN, from the elastic constants"], "in_general": "The elastic constants, from strained cells in the ground state's own method, give the speeds and the Debye temperature. Cahill's model gives the conductivity of a glass, and Slack's formula a rough one for the crystal, with no scattering calculated and the anharmonicity guessed from Poisson's ratio. In our test on 51 measured crystals, with r²SCAN's elastic constants, Slack's was typically off by a factor of 2.6, either way. The ground state's own program gives the stresses. Our own scripts fit the elastic constants to them, and apply the published formulas."}, "structure": {"cell": {"a": 6.616}, "sites": [["Rb", "4a", 0, 0, 0], ["Cl", "4b", 0.5, 0.5, 0.5]], "relaxed_in": "r²SCAN", "starting_structure": "a measured one from the Crystallography Open Database"}, "values": {"longitudinal_sound_speed_of_a_polycrystal_in_km/s": 3.17, "shear_sound_speed_of_a_polycrystal_in_km/s": 1.73, "Debye_mean_of_the_sound_speeds_in_km/s": 1.85, "highest_sound_speed_in_any_direction_in_km/s": 3.81, "lowest_sound_speed_in_any_direction_in_km/s": 1.31, "acoustic_impedance_of_a_polycrystal_in_MRayl": 8.8, "Debye_temperature_from_the_elastic_constants_in_K": 166, "least_lattice_thermal_conductivity_at_300_K_by_Cahill's_model_in_W/(m_K)": 0.33, "lattice_thermal_conductivity_at_300_K_by_Slack's_formula_in_W/(m_K)": 2.1}, "notes_on_the_results": {"notes": ["Sound, from the elastic constants by VASP's r²SCAN: in a polycrystal 3.17 km/s lengthwise and 1.73 in shear, from a bulk modulus of 16.8 GPa, a shear modulus of 8.3 GPa and a density of 2.77 g/cm³. Its acoustic impedance is 8.8 MRayl.", "The three waves' speeds in km/s are 3.81, 1.31 and 1.31 along a. Over all directions they range from 1.31 to 3.81.", "Debye temperature: 166 K, from a mean speed of 1.85 km/s, which is over the single crystal's directions and weights the slowest waves most.", "Cahill's model gives 0.33 W/(m K) at 300 K for the conductivity that its lattice would have as a glass, which is roughly the least that it could have.", "Slack's formula gives 2.1 W/(m K) at 300 K, for 2 atoms in the primitive cell and a Grüneisen parameter of 1.69, which is only guessed from Poisson's ratio, 0.29. No scattering of phonons was calculated."]}, "run_times": {"this_calculation": ["The learned potential PET-OMat, finite-difference Hessian to precondition DFT's relaxation, 2 runs (2 atoms): 1 s each on 4 vCPUs (AMD EPYC).", "VASP, r²SCAN relaxation in a fixed cell for the elastic constants, 2 runs (2 atoms, 6×6×6 k-mesh, 1 step): 28 s each on 4 vCPUs (AMD EPYC).", "Together these used 3.9 vCPU-minutes."]}}